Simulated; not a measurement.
{"formula": "La6Cu5Au", "space_group": "Immm", "property": "Mössbauer parameters", "of": {"nucleus": "197Au"}, "method": {"name": "r²SCAN", "program": "dft", "known_error": "Those of linear gold(I) were 11 to 38% too small, and those of square-planar gold(III) up to 1.9 mm/s off, most of all where the measured one is near zero."}, "notes": ["Spin–orbit coupling is left out, which can move the gradients at and beside Au. In our tests it moved some heavy elements' by next to nothing, and Bi's in Bi₂Se₃ by over half.", "The line was fitted to shifts from −1.47 to +2.45 mm/s, so one outside that range may be further off."], "values": {"sites": {"Au": {"isomer_shift_mm_per_s": null, "quadrupole_splitting_mm_per_s": 0.18, "Vzz_1e21_V_per_m2": 1.64, "asymmetry": 0.24, "Vzz_axis": "along a"}}}, "structure": {"cell": {"a": 5.187, "b": 7.355, "c": 15.567}, "sites": [["La", "4g", 0, 0.2438, 0], ["La", "8l", 0, 0.2534, 0.3309], ["Cu", "2b", 0, 0.5, 0.5], ["Cu", "4i", 0, 0, 0.1658], ["Cu", "4j", 0.5, 0, 0.3321], ["Au", "2c", 0.5, 0.5, 0]], "relaxed_in": "r²SCAN", "starting_structure": "a calculated one from the Alexandria database"}, "ground_state": {"method": "r²SCAN", "program": "dft", "energy_above_hull_meV_per_atom": 57, "magnetic_order": "none"}, "notes_on_the_results": {"notes": ["The parameters are for atoms at rest. Velocities are for the γ ray of 77.3 keV. The splitting has the sign of eQVzz, for the ground level's tabulated quadrupole moment Q of +547 mb (Stone, IAEA, INDC(NDS)-0833, 2021).", "At Au the isomer shift comes out as +6.84 mm/s.", "At Au, a coarser mesh of k-points changes the quadrupole splitting by 0.02 mm/s.", "By Löwdin's projections in the DFT code, Au's d orbitals hold 9.56 electrons, and dxy + dx²−y² − (dxz + dyz)/2 − dz² is 0.00, with z along the axis of Vzz. These counts move charge from anions to cations, so they compare only between sites with like neighbours, and to about 0.03 electron. A positive imbalance makes Vzz more positive, but uneven p orbitals, which aren't counted, often outweigh it.", "The isomer shift is against a source in Pt, from the density at the nucleus by a straight line that is fitted to the measured shifts of 12 sites. It misses those by nearly a fifth of their range, so the shift isn't given as a value."]}, "run_times": {"this_property": ["r²SCAN single point with electric field gradients (12 atoms, 576 k-points): 80 s on 4 vCPUs (Intel Xeon).", "r²SCAN single point with electric field gradients on a coarser k-mesh as a check (12 atoms, 320 k-points): 77 s on 4 vCPUs (Intel Xeon).", "r²SCAN single point (12 atoms, 320 k-points): 55 s on 16 vCPUs (Intel Xeon).", "Together these used 25 vCPU-minutes."]}}